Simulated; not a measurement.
{"formula": "Pb2U3S8", "space_group": "C2/m", "property": "band gap", "method": {"name": "HSE06, without phonons or spin–orbit coupling", "program": "dft", "known_error": "We have no test on such magnets, and in our tests on four magnetic dioxides of actinides HSE06 missed the measured gap by 0.3 eV on average."}, "notes": ["The least direct gap is taken within one spin.", "Spin–orbit coupling, which is left out, may narrow this gap.", "In our tests on 186 insulators with lead, it took 0.3 eV off the gap in the median, and up to 1.4.", "HSE06's band edges were sought on its k-mesh, at points where the ground state's bands lie at or near their edges, and where its own levels pointed to a narrower gap. So a place that symmetry doesn't fix is usually taken from those bands, and is only rough.", "HSE06 with spin–orbit coupling isn't set up here for magnets.", "Coordinates of k are in the reciprocal axes of the conventional cell.", "The remaining notes are on the crystal's structure and ground state.", "A partly filled 5f shell has several states in r²SCAN, and a calculation can end in one that is up to 0.1 eV per atom above the lowest, with another gap and another ranking of the magnetic orders.", "The ground state's moments on uranium are the spins alone, without the orbital moments that spin–orbit coupling brings. The real moments on uranium, and their order, may be quite different, or they may vanish.", "r²SCAN puts the filled 5f levels of uranium too high and the empty ones too low, which can close a gap, and then makes its magnetic order unreliable.", "r²SCAN+rVV10 can give a metal moments that are too large, or that the real one lacks, and can choose the wrong order."], "caution": "Some of these results are doubtful; see the notes after them.", "structure": {"cell": {"a": 14.081, "b": 8.057, "c": 6.925, "beta": 109.57}, "sites": [["Pb", "4i", 0.2683, 0, 0.841], ["U", "2a", 0, 0, 0], ["U", "4h", 0, 0.2585, 0.5], ["S", "4i", 0.1066, 0, 0.4107], ["S", "4i", 0.3881, 0, 0.5653], ["S", "8j", 0.1137, 0.2304, 0.8986]], "relaxed_in": "r²SCAN+rVV10", "starting_structure": "a calculated one from the Alexandria database"}, "values": {"band_gap_eV": 2.08, "gap_type": "indirect, but nearly direct", "valence_top_at": "Γ", "conduction_bottom_at": "near k = (0.75, 0.25, −0.42)", "least_direct_gap_eV": 2.09, "least_direct_gap_at": "Γ", "band_gap_with_spin_orbit_eV": null}, "ground_state": {"method": "r²SCAN+rVV10", "program": "dft", "energy_above_hull_meV_per_atom": 104, "band_gap_eV": 0.0, "band_gap_with_spin_orbit_eV": 0.0, "magnetic_order": "ferromagnetic", "kind_of_order_is_decided_in_this_method": false}, "notes_on_the_results": {"notes": ["Both edges belong to the majority spin.", "HSE06's state is the lower of two that were found with the d or f orbitals filled differently, by 2 meV per atom.", "The structure was relaxed as a metal's, since r²SCAN+rVV10 leaves it no gap.", "The remaining notes are on the crystal's structure and ground state.", "The magnetic order is undecided, since the lowest states are too close to rank with confidence."]}, "run_times": {"this_property": ["HSE06 single point with band energies (13 atoms, 48 k-points, bands at 12 k-points, spin-polarised): 41 min on 16 vCPUs (Intel Xeon).", "HSE06 single point with band energies (13 atoms, 48 k-points, bands at 12 k-points, spin-polarised): 52 min on 32 vCPUs (Intel Xeon).", "PBEsol+U single point, 2 runs (13 atoms, 9 k-points, spin-polarised): 21 s to 2.8 min each on 4 vCPUs (Intel Xeon).", "PBEsol+U search for the lowest filling of the orbitals (13 atoms, 9 k-points, spin-polarised, light settings): 9.2 min on 4 vCPUs (Intel Xeon).", "Together these used 39 vCPU-hours."]}}